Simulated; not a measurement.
{"formula": "SiC", "space_group": "F-43m", "property": "point defect", "of": {"defect": "Ta on Si's site"}, "method": {"name": "DD-RSH-CAM supercell at one k-point, with the atoms relaxed from where r²SCAN left them after a search in PBEsol, and corrected for its size, with r²SCAN's changes of energy in a larger supercell of 144 atoms", "program": "VASP 6.6.1, with our DFT code for the band gap and the permittivities, and pydefect 0.10.1 for the correction", "known_error": "Seventeen donors' levels were 0.19 eV from measured ones on average, but the six deeper than 0.1 eV were 0.4 off and the worst 1.7; those tests had no larger supercell and no relaxation in the hybrid. This method failed a later check on impurities of many sorts, though it would have passed without the cases in Ge. It missed 6 of 24 measured levels, and we allowed at most a fifth. With each missed one put at a band edge, it was off by 19% of the gap on average, and a guess of mid-gap by 28%. That leaves out 82 more, which it hadn't settled or hadn't been run for. Of the 17 in hosts other than Ge it missed 3, and was off by 14%, against that guess's 25%."}, "notes": ["Charges from +1 to −1 were calculated, in a supercell of 72 atoms whose images lie 9.7 Å apart. There, at one mean-value k-point, away from Γ, VASP relaxed ten defect structures with PBEsol, and then, with r²SCAN, the best at each charge that the defect held. A relaxation stops, often at its first step in the second functional, once it is predicted to gain under 4 meV more in the first or 8 meV in the second, and that gain is counted. One that runs out of steps may have up to 50 meV left. The size correction (after Kumagai and Oba) uses a static permittivity of 9.8.", "Only the nearest neighbours are listed, so longer bonds may be left out.", "A shallow level's depth isn't the hybrid's own, since the model takes its mass and permittivity from the study in r²SCAN.", "Spin–orbit coupling is left out, though it is strong in the 5d shell of Ta, so any level or spin that involves that shell is less sure.", "The remaining notes are on the crystal's structure and ground state.", "The gap in r²SCAN is typically 20 to 30% too narrow, by our tests."], "values": {"host_band_gap_eV": 2.46, "stable_charges": [1, 0], "further_charges_may_be_stable": true, "transition_levels": [{"charges": "+1/0", "above_valence_band_eV": 2.41, "below_conduction_band_eV": 0.04, "kind": "shallow donor"}]}, "structure": {"cell": {"a": 4.356}, "sites": [["Si", "4a", 0, 0, 0], ["C", "4c", 0.25, 0.25, 0.25]], "relaxed_in": "r²SCAN", "starting_structure": "a measured one from the Crystallography Open Database"}, "ground_state": {"method": "r²SCAN", "program": "our DFT code", "energy_above_hull_meV_per_atom": 0, "magnetic_order": "none"}, "notes_on_the_results": {"notes": ["VASP then relaxed the perfect cell and three of the defect's structures in DD-RSH-CAM, on the same lattice. The perfect cell's atoms hardly moved. The valence-band top is the perfect cell's highest level, moved by r²SCAN's step from its k-point to the true top, and the gap of 2.5 eV is DD-RSH-CAM's by our DFT code. DD-RSH-CAM's share of exact exchange falls from 100% at short range to 15% at long range, which is the inverse of the crystal's electronic permittivity, and is half way between at 0.3 Å.", "With r²SCAN, VASP also relaxed the states that are stable or nearly so in a larger supercell, of 144 atoms whose images lie 12.7 Å apart, and corrected them likewise. That changed their energies by −0.01 eV at +1. DD-RSH-CAM wasn't run in that cell, and its energies at those charges are given the same changes.", "As the Fermi level rises through the gap, the defect's charge goes from +1 to 0. (+1/0) is shallow: no deeper state of its electron was found, and a hydrogen-like model with a calculated band mass of 0.29 free-electron masses binds it by roughly 0.042 eV. No negative state was found to be stable in the gap (though the crossing (+1/−1) lies only 0.30 eV inside the conduction band).", "Counting from the valence-band top, the study from r²SCAN's energies, in HSE06's gap of 2.2 eV, has (+1/0) shallow, about 0.042 eV from the conduction-band bottom by a hydrogen-like model.", "At a charge of +1, it has 4 C at 2.01 Å, where Si had 4 C at 1.89 Å.", "The defect's own relaxation in DD-RSH-CAM gained 0.00 eV at +1, 0.01 eV at 0 and 0.00 eV at −1.", "Where Ta has a partly filled d or f shell, its levels are less sure, since its starting structures and spins come from semilocal functionals, and a hybrid too can misplace such a shell. At a charge of −1 the extra electrons spread widely from each of the search's usual starting structures that settled in PBEsol, whose conduction band lies too low. So three distorted starting structures were relaxed again at a k-point where that band lies 0.87 eV higher. None gave a settled structure with those electrons localised in the gap. A DX centre isn't ruled out.", "The functionals r²SCAN, HSE06 and DD-RSH-CAM agree that this defect can turn positive (a donor level), and that it is stable at a charge of +1 and 0. A level counts here however deep it is, and needn't dope the crystal. Further charges may be stable in each. The one level that can be compared is (+1/0): r²SCAN, HSE06 and DD-RSH-CAM make it shallow by the same hydrogen-like model, and differ by under 1% of the gap. These results aren't independent: each hybrid starts from r²SCAN's structures and spins and tries no other charge, and r²SCAN takes HSE06's band edges.", "Across a series of dopants on Si's site in this crystal, r²SCAN, HSE06 and DD-RSH-CAM mostly agree on the trend of the levels that all three give as values. Among 16 dopants, 63 pairs of those levels have the same charges and lie at least 5% of the gap apart in some functional, and all three put 58 of these pairs in the same order. That leaves out any level that one of them doesn't settle, on which they may agree less. On whether a dopant can turn positive, negative, both or neither anywhere in the gap, they agree for 14 of the 20 whose stable charges all three give."]}, "run_times": {"this_property": ["Our DFT code, r²SCAN DFPT permittivity and Born charges with their ground state (2 atoms, 432 k-points, further k-points of its own for the field's response): 5 s on 4 vCPUs (Intel Xeon Platinum 8488C).", "Our DFT code, RPA@r²SCAN dielectric matrix at one q-point with its ground state (2 atoms, 16 k-points, 186 empty bands, 150 eV screening cutoff): 2 s on 4 vCPUs (Intel Xeon).", "Our DFT code, DD-RSH-CAM single point (2 atoms, 432 k-points): 3 s on 16 vCPUs (AMD EPYC).", "Our DFT code, DD-RSH-CAM's screened stand-in single point with band energies (2 atoms, 432 k-points, bands at 1 k-point): 5 s on 16 vCPUs (AMD EPYC).", "Our DFT code, r²SCAN single point (2 atoms, 432 k-points): 3 s on 4 vCPUs (AMD EPYC).", "Our DFT code, HSE06 single point with band energies (2 atoms, 432 k-points, bands at 1 k-point): 4 s on 16 vCPUs (AMD EPYC).", "Our DFT code, r²SCAN single point with band energies (2 atoms, 10×10×10 k-mesh, bands at 4 k-points): 3 s on 4 vCPUs (AMD EPYC).", "Our DFT code, r²SCAN DFPT Γ-point phonons, permittivity and Born charges with their ground state (2 atoms, 432 k-points, further k-points of its own for the field's response): 5 s on 4 vCPUs (AMD EPYC).", "pydefect, finite-size charge corrections, 15 runs: 2 to 3 s each on 4 vCPUs (AMD EPYC), summing to 34 s.", "Its runs, timed or not, include those on the perfect crystal, and the semilocal search for the defect's structures."]}}